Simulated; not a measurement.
{"formula": "Y2Ni5Zn5", "space_group": "Pmmm", "property": "orbital make-up of the electronic states", "method": {"name": "r²SCAN, with Löwdin's projections of the states", "program": "our DFT code", "known_error": "In our tests on 61 crystals, our DFT code and VASP agreed within 0.05 eV on a centre and 1 point on a share nine times in ten, but another choice of orbitals often changes a share by 10 to 60% of itself, and typically moves a centre by 0.1 eV, or by 0.3 for an early metal's d and 0.7 for a metal's p."}, "notes": ["Our DFT code projects the states on free atoms' orbitals, made orthogonal by Löwdin's method, and our own script averages over energy, so counts and shares are approximate.", "A shell's centre is the mean energy of the middle 80% of its filled states, over all its element's atoms, and its marks are the means around their 10% and 90% points. Its count includes its share of the bonds, so a formally empty shell has one too.", "In our tests against measurement (in arXiv:1505.05245 and arXiv:2007.11150), r²SCAN put the d states of Zn and Cd 1.6 to 3.2 eV too high.", "Energies are from the Fermi level, and states are counted down to −12 eV, or −17 for Y 4d and Zn 3d. A shell may have gaps between its marks, so its centre is a mean and needn't be a level. Weight in a distant band can pull a mark far out, and the centre too.", "Densities of states are of both spins, and are converged to about 5%, except beside narrow peaks and in dips. Those at the Fermi level are averaged over about 0.1 eV, so beside a steep edge they take in its tail.", "The rest of the states lies in shells that aren't named, such as most elements' outer s, or in no orbital, as between the atoms. Most metals' empty p shells aren't projected on, so their neighbours' counts and shares take in part of that weight.", "The d shell of Y is wide enough to take in part of the neighbours' states, so its weight in the filled states and at the Fermi level can be too high."], "values": {"filled_shells": {"Y 4d": {"electrons_per_atom": 2.4, "centre_eV": -2.52, "lower_mark_eV": -6.3, "upper_mark_eV": -0.3}, "Ni 3d": {"electrons_per_atom": 9.0, "centre_eV": -1.76, "lower_mark_eV": -3.0, "upper_mark_eV": -0.8}, "Zn 3d": {"electrons_per_atom": 10.0, "centre_eV": -7.49, "lower_mark_eV": -8.0, "upper_mark_eV": -7.0}}, "states_at_the_fermi_level_per_eV_per_atom": 0.51, "mean_states_per_eV_per_atom_in_ranges_from_the_fermi_level": {"−1.5 to 0 eV": 1.19, "−0.3 to 0 eV": 0.54, "0 to 0.3 eV": 0.61, "0 to 1.5 eV": 0.49}, "shares_at_the_fermi_level_percent": {"Ni 3d": 40, "Y 4d": 25, "Zn 3d": 1, "the rest": 34}, "states_at_the_fermi_level_per_eV_per_atom_of_its_element": {"Y 4d": 0.77, "Ni 3d": 0.49, "Zn 3d": 0.015}}, "structure": {"cell": {"a": 4.018, "b": 5.062, "c": 8.671}, "sites": [["Y", "1a", 0, 0, 0], ["Y", "1g", 0, 0.5, 0.5], ["Ni", "1d", 0.5, 0, 0.5], ["Ni", "2q", 0, 0, 0.3396], ["Ni", "2r", 0, 0.5, 0.1666], ["Zn", "1f", 0.5, 0.5, 0], ["Zn", "4v", 0.5, 0.2474, 0.2557]], "relaxed_in": "r²SCAN", "starting_structure": "a guess, made by putting other elements into another crystal's structure, and relaxing or resizing it with learned potentials"}, "ground_state": {"method": "r²SCAN", "program": "our DFT code", "energy_above_hull_meV_per_atom": 1, "magnetic_order": "none"}, "notes_on_the_results": {"notes": ["Within 1.5 eV of the Fermi level the density of states, per eV and atom and averaged over about 0.1 eV, is highest (2.22) at −0.90 eV. It stays above half of that from −2.58 to −0.73 eV, which reaches beyond those 1.5 eV. Within 1.5 eV of the Fermi level it is lowest (0.34) at +1.45 eV."]}, "run_times": {"this_property": ["Our DFT code, r²SCAN single point with density of states (12 atoms, 252 k-points, 1,664-point k-mesh for the density of states): 34 s on 16 vCPUs (AMD EPYC)."]}}